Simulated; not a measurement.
{"formula": "Rb6BrF5", "space_group": "C2/m", "property": "spin–orbit splittings at the band edges", "method": {"name": "r²SCAN with spin–orbit coupling", "program": "dft", "known_error": "In our tests on 11 semiconductors with no atom heavier than tellurium, r²SCAN's split-off energies were typically 5% under the measured ones (in Carrier and Wei, arXiv:cond-mat/0403409), while its gaps are usually too narrow, and its spin splittings have had only one test against measurement (Sakano et al., arXiv:1205.3005)."}, "notes": ["The bands, and so the gap, were made self-consistent with spin–orbit coupling, with no atom moved.", "The crystal has an inversion, which with time reversal keeps every level twofold, so no band's spins are split.", "The remaining notes are on the crystal's structure and ground state.", "The gap of a halide in r²SCAN+rVV10 is typically 25 to 35% too narrow, by our tests."], "values": {"r²SCAN_gap_without_the_coupling_eV": 5.56, "r²SCAN_gap_with_the_coupling_eV": 5.46, "valence_top_at": "Γ", "conduction_bottom_at": "Γ", "valence_split_off_energy_eV": 0.38, "valence_spin_splitting_meV": 0, "valence_spin_splitting_coefficient_α_eV_Å": 0, "conduction_spin_splitting_meV": 0, "conduction_spin_splitting_coefficient_α_eV_Å": 0}, "structure": {"cell": {"a": 7.187, "b": 12.334, "c": 7.127, "beta": 110.05}, "sites": [["Rb", "4i", 0.2717, 0, 0.7232], ["Rb", "8j", 0.2206, 0.3138, 0.7403], ["Br", "2a", 0, 0, 0], ["F", "2d", 0, 0.5, 0.5], ["F", "4g", 0, 0.3306, 0], ["F", "4h", 0, 0.159, 0.5]], "relaxed_in": "r²SCAN+rVV10", "starting_structure": "a calculated one from the Alexandria database"}, "ground_state": {"method": "r²SCAN+rVV10", "program": "dft", "energy_above_hull_meV_per_atom": 56, "magnetic_order": "none"}, "notes_on_the_results": {"notes": ["Without the coupling, the valence edge at Γ has three levels within 84 meV. With it, the second pair of levels there lies 55 meV lower than the first, and the third 411 meV lower. That fits one threefold level which the crystal field has split, with a split-off energy of 378 meV, though the levels' orbitals weren't examined.", "Without the coupling, the conduction edge isn't a threefold level that lies clear of the other bands, so it gets no split-off energy."]}, "run_times": {"this_property": ["r²SCAN single point, 2 runs (12 atoms): 12 s (36 k-points) and 23 s (135 k-points) on 4 vCPUs (Intel Xeon).", "r²SCAN single point with band energies (12 atoms, 36 k-points, bands at 83 k-points): 11 s on 16 vCPUs (Intel Xeon).", "r²SCAN single point with band energies (12 atoms, 36 k-points, bands at 39 k-points): 21 s on 4 vCPUs (Intel Xeon).", "r²SCAN+SOC single point with band energies (12 atoms, 36 k-points, with a search for the band edges over many further k-points): 9 s on 16 vCPUs (Intel Xeon).", "Together these used 9.1 vCPU-minutes."]}}